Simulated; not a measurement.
{"formula": "Gd3(BO3)2F3", "space_group": "C2/c", "property": "band gap", "method": {"name": "HSE06, without phonons or spin–orbit coupling", "program": "dft"}, "notes": ["The least direct gap is taken within one spin.", "HSE06 with spin–orbit coupling isn't set up here for magnets.", "Coordinates of k are in the reciprocal axes of the conventional cell.", "The remaining notes are on the crystal's structure and ground state.", "r²SCAN can choose the wrong magnetic order, or give one to a crystal that really has none."], "caution": "The crystal's structure or ground state is in some doubt; see the notes after the results.", "values": {"band_gap_eV": 7.36, "gap_type": "indirect", "valence_top_at": "zone-boundary point k = (1, 0, 0)", "conduction_bottom_at": "zone-boundary point k = (0, 0, 0.5)", "least_direct_gap_eV": 7.42, "least_direct_gap_at": "Γ", "band_gap_with_spin_orbit_eV": null}, "structure": {"cell": {"a": 12.733, "b": 6.203, "c": 8.271, "beta": 97.33}, "sites": [["Gd", "4e", 0, 0.0998, 0.25], ["Gd", "8f", 0.1771, 0.3944, 0.6785], ["B", "8f", 0.1801, 0.0926, 0.0219], ["O", "8f", 0.1496, 0.2295, 0.1373], ["O", "8f", 0.1482, 0.1055, 0.8573], ["O", "8f", 0.24, 0.4454, 0.4257], ["F", "4e", 0, 0.4792, 0.25], ["F", "8f", 0.052, 0.1783, 0.5388]], "relaxed_in": "r²SCAN", "starting_structure": "a calculated one from the Materials Project"}, "ground_state": {"method": "r²SCAN", "program": "dft", "energy_above_hull_meV_per_atom": 16, "band_gap_eV": 4.63, "magnetic_order": "ferrimagnetic", "kind_of_order_is_decided_in_this_method": false}, "notes_on_the_results": {"notes": ["Both edges belong to the majority spin.", "The remaining notes are on the crystal's structure and ground state.", "The magnetic order is undecided, since the lowest states are too close to rank with confidence."], "on_the_method": {"known_error": "In our tests on 19 crystals other than halides to which it gave over 6 eV, HSE06 missed the measured gap, mostly an edge of absorption, by 0.65 eV on average, and was usually too narrow."}}, "run_times": {"this_property": ["HSE06 single point with band energies (28 atoms, 18 k-points, bands at 7 k-points, spin-polarised): 80 s on 16 vCPUs (AMD EPYC)."]}}